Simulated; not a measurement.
{"formula": "Mn2MoAl", "space_group": "Fm-3m", "property": "relaxed structure and formation energy", "method": {"name": "r²SCAN", "program": "dft", "known_error": "On magnetic metals in our tests, it missed measured formation enthalpies by 0.08 eV per atom and volumes by 2% on average. Its competing phases and elements may have used any of our builds. Put on one zero, their energies agreed within 0.13 meV per atom in nine of ten, but about one magnetic run in fifty ended in another state."}, "notes": ["A learned potential took the relaxation's first steps, and DFT finished it. No distortion of lower symmetry was looked for, except any that an order of spins or orbitals brings, so the crystal may be unstable against one.", "The hull is built from a list of measured and predicted phases of these elements, in the same method. Most of those were relaxed by a learned potential and then loosely by DFT, which in a few left the potential's cell as it was.", "In our tests the cohesive energies of 22 transition metals missed by 0.4 eV per atom on average, and a compound carries its elements' errors in proportion.", "The states at the Fermi level are averaged over about 0.1 eV.", "Our list of phases has no other structure of this formula, so none was compared.", "r²SCAN can give a metal moments that are too large, or that the real one lacks, and can choose the wrong order.", "r²SCAN's large moments on Mn made several metals' volumes over 5% too large in our tests."], "structure": {"cell": {"a": 6.141}, "sites": [["Mn", "8c", 0.25, 0.25, 0.25], ["Mo", "4a", 0, 0, 0], ["Al", "4b", 0.5, 0.5, 0.5]], "relaxed_in": "r²SCAN", "before_relaxation": {"source": "a calculated one from the Open Quantum Materials Database", "space_group": "Fm-3m", "cell": {"a": 5.877}, "sites": [["Mn", "8c", 0.25, 0.25, 0.25], ["Mo", "4a", 0, 0, 0], ["Al", "4b", 0.5, 0.5, 0.5]]}}, "values": {"formation_energy_eV_per_atom": -0.137, "energy_above_hull_meV_per_atom": 73, "cohesive_energy_eV_per_atom": 4.06, "band_gap_eV": 0.0, "states_at_fermi_level_per_eV_per_atom": 0.41, "unenhanced_sommerfeld_coefficient_mJ_per_K2_per_mol_of_atoms": 0.96, "density_g_per_cm3": 6.68, "volume_Å3_per_atom": 14.47, "magnetic_order": "ferrimagnetic", "kind_of_order_is_decided_in_this_method": true, "net_moment_μB_per_formula_unit": 5.34, "dimensions_of_bonding": 3, "is_polar": false, "nearest_neighbours_Å": {"Mn–Al": 2.66, "Mn–Mo": 2.66}, "neighbours": {"Mn": "4 Mo at 2.66 Å, 4 Al at 2.66 Å and 6 Mn at 3.07 Å", "Mo": "8 Mn at 2.66 Å and 6 Al at 3.07 Å", "Al": "8 Mn at 2.66 Å and 6 Mo at 3.07 Å"}, "lowest_mixture_of_other_formulas": [{"formula": "Mn3Al", "space_group": "I4/mmm", "share_of_atoms": 0.667, "formation_energy_eV_per_atom": -0.186, "structure_is_from": "our own calculations"}, {"formula": "Mo3Al", "space_group": "Pm-3n", "share_of_atoms": 0.333, "formation_energy_eV_per_atom": -0.257, "structure_is_from": "the Materials Project"}], "energy_above_that_mixture_meV_per_atom": 73}, "notes_on_the_results": {"notes": ["The formation energy is relative to antiferromagnetic δ-Mn (lower in r²SCAN than its usual form), bcc Mo and fcc Al."]}, "run_times": {"relaxation_and_ground_state": ["The learned potential PET-OMat, first guess at the structure, which DFT may not use (4 atoms): 8 s on 4 vCPUs (AMD EPYC).", "r²SCAN single point, 2 runs (4 atoms, spin-polarised): 5 s (6×6×6 k-mesh) and 6 s (8×8×8 k-mesh, light settings) on 4 vCPUs (AMD EPYC).", "r²SCAN relaxation (4 atoms, 9×9×9 k-mesh, spin-polarised, 5 steps): 12 s on 4 vCPUs (AMD EPYC).", "r²SCAN relaxation, 4 runs (spin-polarised): from 10 s (4 atoms, 15×15×15 k-mesh, 4 steps) to 18 s (16 atoms, 243 k-points, 7 steps) on 16 vCPUs (AMD EPYC), summing to 51 s.", "r²SCAN single point, 9 runs (spin-polarised): from 6 s (4 atoms, 8×8×8 k-mesh, light settings) to 29 s (16 atoms, 128 k-points, light settings) on 4 vCPUs (AMD EPYC), summing to 1.9 min.", "r²SCAN single point (16 atoms, 384 k-points, spin-polarised): 14 s on 16 vCPUs (AMD EPYC).", "r²SCAN single point with band energies (4 atoms, 15×15×15 k-mesh, bands at 132 k-points, spin-polarised): 22 s on 4 vCPUs (AMD EPYC).", "Together these used 29 vCPU-minutes."]}}